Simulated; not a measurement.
{"formula": "La2CuSn6", "space_group": "Amm2", "property": "relaxed structure and formation energy", "method": {"name": "r²SCAN", "program": "dft", "known_error": "On alloys and other crystals with few anions or none in our tests, it missed measured formation enthalpies by 0.05 eV per atom and volumes by 1.5% on average. Its competing phases and elements may have used any of our builds. Put on one zero, their energies agreed within 0.13 meV per atom in nine of ten, but about one magnetic run in fifty ended in another state."}, "notes": ["A learned potential took the relaxation's first steps, and DFT finished it. No distortion of lower symmetry was looked for, except any that an order of spins or orbitals brings, so the crystal may be unstable against one.", "The values with spin–orbit coupling rest on a further run, with no atom moved. All the others leave it out.", "The hull is built from a list of measured and predicted phases of these elements, in the same method. Most of those were relaxed by a learned potential and then loosely by DFT, which in a few left the potential's cell as it was.", "In our tests the cohesive energies of 22 transition metals missed by 0.4 eV per atom on average, and a compound carries its elements' errors in proportion.", "The states at the Fermi level are averaged over about 0.1 eV.", "A label such as La1 counts that element's sites, in the structure's order.", "The formation energy is relative to double hcp La, fcc Cu and grey Sn.", "Our list of phases has no other structure of this formula, so none was compared.", "r²SCAN puts grey tin, the reference for Sn, about 0.1 eV per atom too far below white tin, the metal (against the real difference in Mehl et al., arXiv:2010.07168). So a metal's formation energy can be about 0.1 eV too high for each Sn atom, as our fit to measured intermetallics also finds, with a wide scatter. That changes its energy above the hull only where elemental Sn is a competing phase."], "values": {"formation_energy_eV_per_atom": -0.526, "energy_above_hull_meV_per_atom": 0, "cohesive_energy_eV_per_atom": 4.01, "band_gap_eV": 0.0, "states_at_fermi_level_per_eV_per_atom": 0.25, "unenhanced_sommerfeld_coefficient_mJ_per_K2_per_mol_of_atoms": 0.58, "density_g_per_cm3": 7.18, "volume_Å3_per_atom": 27.07, "magnetic_order": "none", "formation_energy_with_spin_orbit_eV_per_atom": -0.527, "band_gap_with_spin_orbit_eV": 0.0, "states_at_fermi_level_with_spin_orbit_per_eV_per_atom": 0.24, "dimensions_of_bonding": 3, "is_polar": true, "nearest_neighbours_Å": {"Cu–Sn": 2.51, "Sn–Sn": 2.85, "La–Sn": 3.33}, "neighbours": {"La1": "10 Sn at 3.42 to 3.76 Å and 4 Cu at 3.46 Å", "La2": "10 Sn at 3.33 to 3.55 Å", "Cu": "5 Sn (1 at 2.51, 2 at 2.61 and 2 at 2.63 Å) and 4 La at 3.46 Å", "Sn1": "2 Cu at 2.63 Å, 5 Sn (1 at 2.85 and 4 at 3.20 Å) and 2 La at 3.47 Å", "Sn2": "5 Sn (1 at 2.85 and 4 at 3.20 Å) and 2 La at 3.35 Å", "Sn3": "2 Cu at 2.61 Å, 5 Sn (1 at 2.86 and 4 at 3.20 Å) and 2 La at 3.49 Å", "Sn4": "5 Sn (1 at 2.86 and 4 at 3.20 Å) and 2 La at 3.36 Å", "Sn5": "1 Cu at 2.51 Å, 2 Sn at 2.88 Å and 6 La (4 at 3.42 and 2 at 3.55 Å)", "Sn6": "2 Sn at 2.88 Å (103° apart) and 6 La (4 at 3.33 and 2 at 3.76 Å)"}, "lowest_mixture_of_other_formulas": [{"formula": "La2CuSn4", "space_group": "Pnma", "share_of_atoms": 0.778, "formation_energy_eV_per_atom": -0.673, "structure_is_by_analogy": true}, {"formula": "Sn", "share_of_atoms": 0.222}], "energy_above_that_mixture_meV_per_atom": -3}, "structure": {"cell": {"a": 4.552, "b": 4.496, "c": 23.81}, "sites": [["La", "2a", 0, 0, 0], ["La", "2a", 0, 0, 0.3351], ["Cu", "2b", 0.5, 0, 0.5554], ["Sn", "2a", 0, 0, 0.6111], ["Sn", "2a", 0, 0, 0.7308], ["Sn", "2b", 0.5, 0, 0.1113], ["Sn", "2b", 0.5, 0, 0.2315], ["Sn", "2b", 0.5, 0, 0.4498], ["Sn", "2b", 0.5, 0, 0.8743]], "relaxed_in": "r²SCAN", "before_relaxation": {"source": "a calculated one from the Alexandria database", "space_group": "Amm2", "cell": {"a": 4.555, "b": 4.539, "c": 23.849}, "sites": [["La", "2a", 0, 0, 0], ["La", "2a", 0, 0, 0.3368], ["Cu", "2b", 0.5, 0, 0.5548], ["Sn", "2a", 0, 0, 0.6121], ["Sn", "2a", 0, 0, 0.7334], ["Sn", "2b", 0.5, 0, 0.1119], ["Sn", "2b", 0.5, 0, 0.2335], ["Sn", "2b", 0.5, 0, 0.4489], ["Sn", "2b", 0.5, 0, 0.8718]]}}, "notes_on_the_results": {"notes": ["The relaxed crystal is itself among the listed phases, one from Alexandria.", "No lower state came from starting with parallel spins."]}, "run_times": {"relaxation_and_ground_state": ["The learned potential PET-MAD, first guess at the structure, which DFT may not use (9 atoms): 15 s on 4 vCPUs (AMD EPYC).", "r²SCAN single point, 5 runs (9 atoms): from 11 s (160 k-points, light settings) to 28 s (432 k-points) on 4 vCPUs (AMD EPYC), summing to 93 s.", "r²SCAN relaxation (9 atoms, 160 k-points, 5 steps): 16 s on 16 vCPUs (AMD EPYC).", "r²SCAN single point with band energies (9 atoms, 243 k-points, bands at 177 k-points): 17 s on 16 vCPUs (AMD EPYC).", "r²SCAN single point with density of states (9 atoms, 100 k-points, 800-point k-mesh for the density of states): 15 s on 16 vCPUs (AMD EPYC).", "r²SCAN+SOC single point with density of states (9 atoms, 100 k-points, 800-point k-mesh for the density of states): 61 s on 16 vCPUs (AMD EPYC).", "Together these used 36 vCPU-minutes."]}}